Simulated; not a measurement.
{"formula": "CaBi2O4", "space_group": "C2/c", "property": "elastic stiffness", "method": {"name": "r²SCAN, from the stresses under strains of about 1% with the atoms relaxed, at 0 K", "program": "dft", "known_error": "In our tests of r²SCAN on semiconductors and insulators without moments, the bulk modulus was typically 6% from the measured one (167 crystals), and the shear modulus 4%, mostly too high (57)."}, "notes": ["The constants are the independent ones, in Voigt's notation, with x along a and y in the plane of a and b.", "The first three moduli are a polycrystal's, as Hill's means of Reuss's and Voigt's bounds, and they give the sound speeds and the Debye temperature. The hydrostatic bulk modulus is a single crystal's, in the limit of zero pressure. The minimum conductivity is Cahill's estimate of what vibrations alone would carry in the same solid fully disordered, at high temperature, and isn't the crystal's.", "An elastically stable crystal can still have unstable vibrations.", "The values leave out spin–orbit coupling.", "The remaining notes are on the crystal's structure and ground state.", "With spin–orbit coupling a gap in r²SCAN is usually too narrow, so it needn't be nearer the real one than the gap without."], "caution": "The crystal's structure or ground state is in some doubt; see the notes after the results.", "values": {"bulk_modulus_GPa": 31.5, "shear_modulus_GPa": 21.1, "young_modulus_GPa": 51.7, "poisson_ratio": 0.23, "elastically_stable": true, "elastic_constants_GPa": {"C11": 55.1, "C12": 17.1, "C13": 18.1, "C22": 47.5, "C23": 25.5, "C33": 72.8, "C44": 24.0, "C55": 28.9, "C66": 22.3, "C15": 11.1, "C25": -0.8, "C35": 14.8, "C46": 5.4}, "density_g_per_cm3": 7.01, "hydrostatic_bulk_modulus_GPa": 29.9, "bulk_modulus_bounds_GPa": [29.9, 33.0], "shear_modulus_bounds_GPa": [19.5, 22.7], "universal_anisotropy_index": 0.91, "bulk_over_shear_modulus": 1.49, "young_moduli_along_x_y_z_GPa": [44.3, 34.0, 50.9], "linear_compressibilities_along_x_y_z_per_TPa": [13.7, 11.6, 8.11], "longitudinal_sound_speed_km_per_s": 2.92, "transverse_sound_speed_km_per_s": 1.73, "mean_sound_speed_km_per_s": 1.92, "debye_temperature_K": 220, "minimum_lattice_thermal_conductivity_W_per_m_K": 0.52}, "structure": {"cell": {"a": 16.814, "b": 11.64, "c": 12.342, "beta": 125.02}, "sites": [["Ca", "8f", 0.0469, 0.1007, 0.4188], ["Ca", "8f", 0.2066, 0.2129, 0.3365], ["Bi", "8f", 0.0624, 0.4065, 0.4395], ["Bi", "8f", 0.0844, 0.26, 0.9888], ["Bi", "8f", 0.1472, 0.0976, 0.7683], ["Bi", "8f", 0.1911, 0.4618, 0.7844], ["O", "8f", 0.004, 0.1069, 0.9242], ["O", "8f", 0.0597, 0.3657, 0.6054], ["O", "8f", 0.0644, 0.2834, 0.1392], ["O", "8f", 0.1019, 0.062, 0.2844], ["O", "8f", 0.1452, 0.2722, 0.4532], ["O", "8f", 0.1873, 0.0826, 0.6356], ["O", "8f", 0.2002, 0.4899, 0.6216], ["O", "8f", 0.2239, 0.1844, 0.1595]], "relaxed_in": "r²SCAN", "starting_structure": "a calculated one from the Materials Project"}, "ground_state": {"method": "r²SCAN", "program": "dft", "energy_above_hull_meV_per_atom": 0, "magnetic_order": "none"}, "notes_on_the_results": {"notes": ["The remaining notes are on the crystal's structure and ground state.", "Learned potentials relaxed some other structures of this formula and put them higher, and DFT didn't calculate them, so one may still be lower.", "The ground state's band edges weren't searched for again with spin–orbit coupling, so its gap with that may be too wide.", "Without spin–orbit coupling, a wide gap in r²SCAN of an oxide of Bi is typically within about 10% of the measured edge of absorption."]}, "run_times": {"this_property": ["r²SCAN relaxation in a fixed cell for the elastic constants, 9 runs (56 atoms, 24 k-points): from 52 s (4 steps) to 2.0 min (7 steps) on 16 vCPUs (AMD EPYC), summing to 13 min."]}}